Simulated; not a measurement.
{"formula": "K2MnCrCl6", "space_group": "I4/m", "property": "orbital make-up of the electronic states", "method": {"name": "r²SCAN+U+rVV10 (U = 1.7 eV on Mn and 1 eV on Cr), with Löwdin's projections of the states", "program": "our DFT code", "known_error": "In our tests on eleven compounds of Cr to Ni, VASP's U, which acts on other orbitals than our DFT code's, gave the d states 1 to 9 points more of the valence edge, in one made the lowest empty state another band's, and moved the d states' centre up by up to 0.4 eV and the anion's p down by up to 0.6 in the five where those were compared, while another choice of orbitals often changes a share by 10 to 60% of itself."}, "notes": ["Our DFT code projects the states on free atoms' orbitals, made orthogonal by Löwdin's method, and our own script averages over energy, so counts and shares are approximate.", "A shell's centre is the mean energy of the middle 80% of its filled states, over all its element's atoms, and its marks are the means around their 10% and 90% points. Its count includes its share of the bonds, so a formally empty shell has one too.", "Energies are from the valence-band top, and states are counted down to −12 eV, or −17 for K 3p, Cr 3d and Cl 3p. A shell may have gaps between its marks, so its centre is a mean and needn't be a level. Weight in a distant band can pull a mark far out, and the centre too.", "The U lowers the filled states of the shell that it acts on and raises the empty ones, so these figures depend on its size.", "The shares of the highest filled and the lowest empty state are means over any states that are degenerate with them. Those within 0.3 eV can differ, since a flatter band nearby can outweigh that state.", "The rest of the states lies in shells that aren't named, such as most elements' outer s, or in no orbital, as between the atoms. Most metals' empty p shells aren't projected on, so their neighbours' counts and shares take in part of that weight.", "The remaining notes are on the crystal's structure and ground state.", "In our tests on five chlorides and bromides, the gap in r²SCAN with a U was up to 1.5 eV too narrow.", "r²SCAN+U+rVV10 can choose the wrong magnetic order, or give one to a crystal that really has none."], "caution": "The crystal's structure or ground state is in some doubt; see the notes after the results.", "structure": {"cell": {"a": 6.779, "c": 10.567}, "sites": [["K", "4d", 0, 0.5, 0.25], ["Mn", "2a", 0, 0, 0], ["Cr", "2b", 0, 0, 0.5], ["Cl", "4e", 0, 0, 0.2355], ["Cl", "8h", 0.1956, 0.3198, 0]], "relaxed_in": "r²SCAN+U+rVV10 (U = 1.7 eV on Mn and 1 eV on Cr)", "starting_structure": "a calculated one from the Alexandria database"}, "values": {"filled_shells": {"K 3p": {"electrons_per_atom": 6.0, "centre_eV": -13.31, "lower_mark_eV": -13.4, "upper_mark_eV": -13.3}, "Mn 3d": {"electrons_per_atom": 5.2, "centre_eV": -4.02, "lower_mark_eV": -5.4, "upper_mark_eV": -2.0}, "Cr 3d": {"electrons_per_atom": 4.6, "centre_eV": -1.85, "lower_mark_eV": -4.7, "upper_mark_eV": -0.3}, "Cl 3p": {"electrons_per_atom": 5.7, "centre_eV": -3.46, "lower_mark_eV": -5.1, "upper_mark_eV": -2.2}}, "shares_within_0.3_eV_of_the_valence_band_top_percent": {"Cr 3d": 71, "Cl 3p": 20, "Mn 3d": 2, "the rest": 7}, "shares_within_0.3_eV_of_the_conduction_band_bottom_percent": {"Cr 3d": 68, "Cl 3p": 21, "Mn 3d": 1, "the rest": 11}, "shares_of_the_highest_filled_state_percent": {"Cr 3d": 68, "Cl 3p": 25, "Mn 3d": 1, "the rest": 6}, "shares_of_the_lowest_empty_state_percent": {"Cr 3d": 66, "Cl 3p": 17, "Mn 3d": 1, "the rest": 16}}, "ground_state": {"method": "r²SCAN+U+rVV10", "program": "our DFT code", "energy_above_hull_meV_per_atom": 19, "magnetic_order": "antiferromagnetic"}, "notes_on_the_results": {"notes": ["The highest energy at which K 3p holds most of the states is −13.21 eV, and the next band begins 6.85 eV above that.", "The remaining notes are on the crystal's structure and ground state.", "The electrons with a U may settle in several states, and this is the lowest that a search found in this cell."]}, "run_times": {"this_property": ["Our DFT code, r²SCAN+U+rVV10 single point with density of states (20 atoms, 48 k-points, 384-point k-mesh for the density of states, spin-polarised): 49 s on 16 vCPUs (Intel Xeon)."]}}